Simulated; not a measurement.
{"formula": "BaMn2O4(O2)2", "space_group": "Fddd", "property": "magnetic ground state among collinear orders", "method": {"name": "r²SCAN", "program": "dft", "known_error": "On insulators without a U in our tests, it told rightly whether a magnet has a net moment or is an antiferromagnet in 124 of 135, missed measured ordered moments by 0.4 μB on average, and gave an order to 9 of 22 that really have none. Its competing phases and elements may have used one too. Put on one zero, their energies agreed within 0.13 meV per atom in nine of ten, but about one magnetic run in fifty ended in another state."}, "notes": ["The moments are spins alone, and a site's is that within a sphere whose radius is about 0.4 of its atom's shortest bond.", "A label such as O1 counts that element's sites, in the structure's order."], "caution": "Some of these results are doubtful; see the notes after them.", "values": {"magnetic_order": "antiferromagnetic", "kind_of_order_is_decided_in_this_method": true, "net_moment_μB_per_formula_unit": 0.0, "site_moments_μB": {"Mn": [2.22, -2.22], "O1": [0.28, -0.28]}, "list_of_orders": [{"order": "parallel spins", "energy_meV_per_magnetic_atom": 0}, {"order": "spins opposed in none of the Mn–Mn pairs at 2.69 Å, half at 5.35 Å, none at 5.37 Å and all at 6.94 Å", "energy_meV_per_magnetic_atom": 7.4}, {"order": "spins opposed in none of the Mn–Mn pairs at 2.69 Å, half at 5.35 Å, none at 5.37 Å and none at 6.94 Å", "energy_meV_per_magnetic_atom": 7.4}, {"order": "spins opposed in half of the Mn–Mn pairs at 2.69 Å, 1/4 at 5.35 Å, all at 5.37 Å and none at 6.94 Å", "energy_meV_per_magnetic_atom": 10.8}, {"order": "the ground state's order (spins opposed in all of the Mn–Mn pairs at 2.69 Å, half at 5.35 Å, none at 5.37 Å and none at 6.94 Å)", "energy_meV_per_magnetic_atom": 31}]}, "structure": {"origin_choice": 2, "cell": {"a": 5.327, "b": 14.167, "c": 15.655}, "sites": [["Ba", "8a", 0.125, 0.125, 0.125], ["Mn", "16f", 0.125, 0.379, 0.125], ["O", "32h", 0.0021, 0.1215, 0.4916], ["O", "32h", 0.1189, 0.0387, 0.8998]], "relaxed_in": "r²SCAN", "starting_structure": "a calculated one from the Open Quantum Materials Database"}, "ground_state": {"method": "r²SCAN", "program": "dft", "energy_above_hull_meV_per_atom": 161}, "notes_on_the_results": {"notes": ["By their coarse meshes of k-points, the list's energies can be several meV off.", "Another structure of this formula, one from the Materials Project in space group Fddd too but with its atoms arranged differently, lies 34 meV per atom below the crystal.", "Spins are opposed in all of the Mn–Mn pairs at 2.67 Å. The spins form (100) layers 1.3 Å apart, two up and two down.", "This is the lowest state found from 24 collinear starts. The list's distances and energies, per Mn, are from rougher runs with fewer k-points, on the structure relaxed from parallel spins. With the two compared states relaxed and with the full k-points, this state lies 5.1 meV per Mn below parallel spins. The list leaves out further states, from +13.9 up.", "In its magnetic order, a distortion strains the crystal by up to 0.2% and shifts atoms by up to 0.07 Å, which is averaged out in the structure that is given. Before that averaging, Mn has 6 O at 1.83 to 2.00 Å.", "Without a U, the gap in r²SCAN of a compound with moments on an open d shell can be several times too narrow."]}}